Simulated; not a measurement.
{"step": "SiHN(C(CH3)(NCH(CH3)2))(CH(CH3)2)* → iPr-amd* + SiH*", "abbreviations": {"iPr-amd": "N,N'-diisopropylacetamidinate, C8H17N2"}, "face": "CoSi₂(110)", "about": "Part of a network of reactions for the thermal atomic layer deposition of CoSi2 on itself. The slab was cut from the crystal at rev-vdW-DF2's lattice (a = 5.349 Å), and is 7.6 Å thick, with its lowest 60% of atoms held and Co and Si outermost. In rev-vdW-DF2 its surface energy is 16% above that of the lowest face that was tried, (111), at chemical potentials midway between those of the film's equilibria with its two neighbouring solids. In rev-vdW-DF2's tests of this slab with Cl, CO and an adatom, a finer k-mesh than the energies' moved an energy of adsorption by up to 0.03 eV (1.8%), a wider cell (where the site was the same) by 0.02 eV (1.3%), and more held layers by 0.03 eV (1.8%), where the percentages are of those energies' mean size.", "method": "Plane-wave PAW DFT in our DFT code. rev-vdW-DF2 made the structures and vibrations, from starts that learned potentials proposed, and r²SCAN+rVV10, optB88-vdW and RPBE are single points on those structures. optB88-vdW is close kin to rev-vdW-DF2, so their agreement shows little, and RPBE has no dispersion, so it binds large fragments too weakly. A star marks what is adsorbed. Each fragment is alone in its cell on a clean face, where a film that grows is crowded and rough. Energies are electronic, with no zero-point energy unless they say so. The slab is Co40Si80, with its lowest 72 atoms held, in a cell of 1.62 nm² by 27.5 Å, with a dipole correction. Its k-mesh is 2×2 shifted for structures and 2×2 shifted for energies, which are extrapolated from a Gaussian smearing of 0.2 eV. Each energy had a search for lower electronic states. rev-vdW-DF2's also tested for a magnet, and the other methods have spin only where it found one. Wavenumbers are with the slab held still, so by the reduced mass the stretch of a bond to one of its atoms is too low, by up to about half where that atom is much the lighter. Reactants and products are each at their lowest found, and apart, from runs that aren't among those timed here. Atoms count as bonded within 1.22 times the sum of their covalent radii plus 0.1 Å, and hollows of different stacking aren't told apart.", "search": "The learned potential PET-MAD began 18 scans and 40 guesses with the bonds half made, and refined the lowest, which it also tried at 24 other places. Another learned potential climbed from 32 copies of the lowest tops. DFT tried 3 of the lowest paths, and a lower one may exist. Moves between sites and conformers are taken to be faster than the step. One calculator jumped between all these structures, which is the likely cause of any warning on its trajectory's energy.", "known_errors": ["Against 15 barriers of small molecules on Ru, Rh, Ir and NiAl, derived from measurements (three are those of functionals that match molecular beams, one of them RPBE), the mean absolute error was 0.41 eV (46% of the mean size) in rev-vdW-DF2, 0.50 (55%) in r²SCAN+rVV10, 0.35 (39%) in optB88-vdW and 0.16 (18%) in RPBE. On average rev-vdW-DF2 put the 7 from the gas 0.56 eV (77%) too low, the 5 splittings on the surface 0.29 eV (31%) too low and the 3 recombinations 0.28 eV (22%) too high. In rev-vdW-DF2, 29 differences between them of over 0.2 eV (0.87 on average) were 58% off, and 86% had the right sign. So rev-vdW-DF2 missed our pass mark (0.2 eV and 25%, with differences under 50% off and 85% right in sign). RPBE met it. Trends between faces are barely tested. No measured case had a halogen, a precursor or a large ligand, or was on Mo or a silicide.", "A random 162 steps were searched again on PET-MAD alone, about three times as hard and from another seed. In rev-vdW-DF2 its top was over 0.1 eV lower (about 14% of a typical barrier) in 24, and that much higher in 11. Only 10 of the lower ones were converged saddles that lead to the products, and those were at most 0.5 eV lower.", "As a test of the program alone, VASP made r²SCAN+rVV10 single points on the same structures for 1099 steps of smaller fragments without spin. Its barriers differed from our DFT code's by a mean 0.004 eV (0.6% of their mean size), and by at most 0.03."], "outcome": "The top is a saddle that was converged on DFT's forces, with a negative curvature along its mode. DFT relaxations from its two sides gave the structures before and after it. Those could stop at 0.05 eV/Å, so either may be a shelf and no true minimum.", "top_above_the_reactants_eV": {"rev-vdW-DF2": 0.55, "r²SCAN+rVV10": 0.54, "optB88-vdW": 0.66, "RPBE": 0.33, "range": "0.33 eV, 63% of their mean size (0.12 eV without RPBE)"}, "reaction_energy_eV": {"rev-vdW-DF2": -0.59, "r²SCAN+rVV10": -0.72, "optB88-vdW": -0.45, "RPBE": -0.88, "range": "0.43 eV, 65% of their mean size (0.27 eV without RPBE)", "signs": "agree"}, "rates": {"about": "By transition-state theory, at kT/h over the highest in free energy of the top and the two sides, with no tunnelling, diffusion or count of equivalent paths. Where two fragments meet, a constant is per site, and is to be multiplied by both coverages. The adsorbate's atoms vibrate harmonically on a rigid slab, with imaginary modes and those under 50 cm⁻¹ raised to that, which understates the entropy of what is loosely bound.", "°C": [200, 300, 400], "forward": {"rev-vdW-DF2_zero_point_change_to_the_top_eV": -0.02, "rev-vdW-DF2_prefactor_over_the_top_at_300_°C_per_s": "2.5e+13", "log10_rate_constant_per_s": {"rev-vdW-DF2": [7.6, 8.7, 9.4], "r²SCAN+rVV10": [7.8, 8.8, 9.5], "optB88-vdW": [6.5, 7.7, 8.6], "RPBE": [10.0, 10.7, 11.1], "range": [3.5, 3.0, 2.5], "range_without_RPBE": [1.3, 1.1, 0.9]}}, "backward": {"rev-vdW-DF2_zero_point_change_to_the_top_eV": -0.04, "rev-vdW-DF2_prefactor_over_the_top_at_300_°C_per_s": "4.8e+12", "log10_rate_constant_per_s": {"rev-vdW-DF2": [1.0, 3.0, 4.5], "r²SCAN+rVV10": [-0.3, 2.0, 3.6], "optB88-vdW": [1.3, 3.3, 4.7], "RPBE": [0.2, 2.4, 4.0], "range": [1.6, 1.3, 1.1], "range_without_RPBE": [1.6, 1.3, 1.1]}}}, "in_rev-vdW-DF2": {"apart": {"SiHN(C(CH3)(NCH(CH3)2))(CH(CH3)2)*": "C to 1 Si; N to 1 Si; Si to 1 Co and 1 Si", "iPr-amd*": "N to 1 Co; N to 1 Si", "SiH*": "Si to 2 Co and 4 Si"}, "along_the_path": {"before": {"eV_against_the_top_on_the_structures_mesh": -0.42, "parting_N17–Si18_Å": 1.87, "bonded": "N to 1 Co and 1 Si; Si to 1 Co and 2 Si"}, "top": {"eV_against_the_top_on_the_structures_mesh": 0.0, "parting_N17–Si18_Å": 2.56, "bonded": "N to 1 Co and 1 Si; Si to 1 Co and 4 Si"}, "after": {"eV_against_the_top_on_the_structures_mesh": -0.09, "parting_N17–Si18_Å": 3.2, "bonded": "N to 1 Co and 1 Si; Si to 2 Co and 4 Si"}}, "at_the_top": {"bonds_to_the_slab_Å": {"N6–Si(s)": [1.86], "N6–Co(s)": [2.16], "Si18–Co(s)": [2.4], "Si18–Si(s)": [2.56, 2.66, 2.66, 2.88]}, "own_bonds_Å": {"C1–C5": 1.51, "C5–N6": 1.46, "N6–C7": 1.52, "C7–C9": 1.53, "C7–C13": 1.53, "C5–N17": 1.28, "Si18–H19": 1.49, "N17–C20": 1.47, "C20–C22": 1.53, "C20–C26": 1.53}, "bader_charge_e": -0.41, "bader_charges_e": {"C1": 0.01, "C5": 0.95, "N6": -1.29, "C7": 0.29, "C9": 0.01, "C13": 0.02, "N17": -1.14, "Si18": 0.86, "C20": 0.34, "C22": 0.03, "C26": 0.02}, "work_function_eV": {"clean": 5.1, "with_it": 4.03}, "d_band_centre_of_the_bonded_atoms_when_clean_eV": -1.16, "largest_move_of_a_slab_atom_Å": 0.35, "wavenumbers_cm-1": "115i 40 42 64 78 91 120 147 153 163 179 188 212 229 234 256 267 273 290 303 330 369 405 438 455 501 510 540 601 654 717 784 803 853 894 897 900 918 923 932 1002 1010 1091 1099 1107 1108 1135 1146 1172 1275 1306 1321 1334 1343 1346 1348 1366 1367 1409 1417 1425 1428 1430 1432 1441 1442 1452 1455 1604 2117 2891 2931 2933 2940 2940 2943 2951 2991 2999 3007 3011 3013 3016 3018 3019 3027 3061", "structure_Å": "C1 0.00 0.00 3.16; H2 -0.03 1.09 3.04; H3 0.13 -0.22 4.23; H4 0.88 -0.37 2.61; C5 -1.28 -0.60 2.62; N6 -1.16 -1.66 1.62; C7 -0.79 -2.97 2.29; H8 -0.68 -3.67 1.44; C9 0.52 -2.99 3.06; H10 1.36 -2.56 2.49; H11 0.79 -4.05 3.25; H12 0.45 -2.49 4.03; C13 -1.93 -3.47 3.18; H14 -1.73 -4.51 3.47; H15 -2.90 -3.44 2.66; H16 -2.01 -2.86 4.10; N17 -2.46 -0.22 2.96; Si18 -4.40 -0.45 1.30; H19 -5.06 -0.49 2.64; C20 -2.64 0.73 4.07; H21 -1.67 0.96 4.54; C22 -3.52 0.07 5.13; H23 -3.64 0.74 5.98; H24 -4.52 -0.16 4.72; H25 -3.07 -0.87 5.48; C26 -3.23 2.05 3.57; H27 -2.61 2.50 2.78; H28 -4.24 1.90 3.15; H29 -3.31 2.75 4.41; Co(s) -2.77 -1.81 0.19; Si(s) -0.46 -1.05 0.01; Si(s) -4.58 1.87 0.01; Si(s) -6.82 -1.26 -0.03; Si(s) -2.48 0.53 -0.09; Si(s) -4.86 -2.73 0.02"}}, "notes": ["Whatever has over nine atoms other than H is in a wider cell than the rest. Each energy is taken against its own cell's clean slab."], "run_times": ["a search for a fragment's poses with the learned potential PET-MAD (149 atoms): 1,728 s on 16 vCPUs (AMD EPYC).", "a search for a step's saddles with the learned potential PET-MAD (149 atoms): 1,355 s on 16 vCPUs (AMD EPYC).", "rev-vdW-DF2 search for a saddle and its ends in our DFT code, with the learned potential PET-MAD choosing the steps (149 atoms): 2,011 s on 16 vCPUs (AMD EPYC).", "rev-vdW-DF2 relaxation of a slab in our DFT code (120 atoms): 55 s on 16 vCPUs (AMD EPYC).", "rev-vdW-DF2 single point on a slab in our DFT code, with a search for lower electronic states, 3 runs (120 to 149 atoms): 70 to 412 s each on 16 vCPUs (AMD EPYC, Intel Xeon).", "r²SCAN+rVV10 single point on a slab in our DFT code, with a search for lower electronic states, 2 runs (120 to 149 atoms): 239 to 297 s each on 16 vCPUs (AMD EPYC).", "optB88-vdW single point on a slab in our DFT code, with a search for lower electronic states, 2 runs (120 to 149 atoms): 33 to 73 s each on 16 vCPUs (AMD EPYC).", "RPBE single point on a slab in our DFT code, with a search for lower electronic states, 2 runs (120 to 149 atoms): 49 s each on 16 vCPUs (AMD EPYC, Intel Xeon).", "searches for saddles and their ends with a learned potential, and not DFT (149 atoms): 21 s on one shared H100.", "rev-vdW-DF2 force constants of an adsorbate by finite differences in our DFT code, 5 runs (149 atoms): 750 to 3,380 s each on 16 vCPUs (AMD EPYC, Intel Xeon)."]}